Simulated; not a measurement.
{"formula": "Mg2Zn2Ga7", "space_group": "C2/m", "property": "relaxed structure and formation energy", "method": {"name": "r²SCAN", "program": "dft", "known_error": "On alloys and other crystals with few anions or none in our tests, it missed measured formation enthalpies by 0.05 eV per atom and volumes by 1.5% on average. Its competing phases and elements may have used any of our builds. Put on one zero, their energies agreed within 0.13 meV per atom in nine of ten, but about one magnetic run in fifty ended in another state."}, "notes": ["A learned potential took the relaxation's first steps, and DFT finished it. No distortion of lower symmetry was looked for, except any that an order of spins or orbitals brings, so the crystal may be unstable against one.", "The hull is built from a list of measured and predicted phases of these elements, in the same method. Most of those were relaxed by a learned potential and then loosely by DFT, which in a few left the potential's cell as it was.", "The states at the Fermi level are averaged over about 0.1 eV.", "A label such as Ga1 counts that element's sites, in the structure's order.", "The formation energy is relative to hcp Mg, hcp Zn and α-Ga.", "Our list of phases has no other structure of this formula, so none was compared."], "values": {"formation_energy_eV_per_atom": 0.009, "energy_above_hull_meV_per_atom": 98, "cohesive_energy_eV_per_atom": 2.38, "band_gap_eV": 0.0, "states_at_fermi_level_per_eV_per_atom": 0.3, "unenhanced_sommerfeld_coefficient_mJ_per_K2_per_mol_of_atoms": 0.71, "density_g_per_cm3": 5.46, "volume_Å3_per_atom": 18.45, "magnetic_order": "none", "dimensions_of_bonding": 3, "is_polar": false, "nearest_neighbours_Å": {"Zn–Ga": 2.48, "Mg–Ga": 2.82}, "neighbours": {"Mg": "8 Ga at 2.82 to 3.17 Å, 2 Zn at 2.86 Å and 1 Mg at 3.07 Å", "Zn": "6 Ga at 2.48 to 2.87 Å and 2 Mg at 2.86 Å", "Ga1": "2 Zn at 2.48 Å, 4 Ga at 2.71 Å and 4 Mg at 3.17 Å", "Ga2": "1 Zn at 2.54 Å, 6 Ga at 2.63 to 2.96 Å and 2 Mg at 2.82 Å", "Ga3": "2 Zn at 2.61 and 2.87 Å, 5 Ga at 2.64 to 3.12 Å and 2 Mg at 2.98 and 3.03 Å"}, "lowest_mixture_of_other_formulas": [{"formula": "Mg2Ga5", "space_group": "I4/mmm", "share_of_atoms": 0.521, "formation_energy_eV_per_atom": -0.137, "structure_is_from": "the Materials Project"}, {"formula": "Ga", "share_of_atoms": 0.265}, {"formula": "Mg2Zn11", "space_group": "Pm-3", "share_of_atoms": 0.215, "formation_energy_eV_per_atom": -0.084, "structure_is_from": "the Materials Project"}], "energy_above_that_mixture_meV_per_atom": 98}, "structure": {"cell": {"a": 10.585, "b": 8.074, "c": 5.542, "beta": 121.03}, "sites": [["Mg", "4g", 0, 0.1904, 0], ["Zn", "4i", 0.2219, 0, 0.4574], ["Ga", "2c", 0, 0, 0.5], ["Ga", "4i", 0.4992, 0, 0.2364], ["Ga", "8j", 0.1688, 0.2748, 0.7208]], "relaxed_in": "r²SCAN", "before_relaxation": {"source": "a calculated one from the Alexandria database", "space_group": "C2/m", "cell": {"a": 10.662, "b": 8.252, "c": 5.609, "beta": 121.02}, "sites": [["Mg", "4g", 0, 0.1899, 0], ["Zn", "4i", 0.2243, 0, 0.4559], ["Ga", "2c", 0, 0, 0.5], ["Ga", "4i", 0.4935, 0, 0.2329], ["Ga", "8j", 0.1726, 0.2671, 0.718]]}}, "notes_on_the_results": {"notes": ["No moments survive from a start with parallel spins."]}, "run_times": {"relaxation_and_ground_state": ["The learned potential PET-MAD, first guess at the structure, which DFT may not use (11 atoms): 24 s on 4 vCPUs (AMD EPYC).", "r²SCAN single point, 2 runs (11 atoms): 21 s (180 k-points, light settings) and 22 s (45 k-points, spin-polarised) on 4 vCPUs (Intel Xeon).", "r²SCAN single point, 2 runs (11 atoms): 12 s (180 k-points, spin-polarised, light settings) and 13 s (432 k-points) on 16 vCPUs (Intel Xeon).", "r²SCAN relaxation, 2 runs (11 atoms, 6 steps): 7 s (180 k-points) and 13 s (432 k-points) on 16 vCPUs (AMD EPYC).", "r²SCAN single point with band energies (11 atoms, 224 k-points, bands at 276 k-points): 25 s on 16 vCPUs (Intel Xeon).", "Together these used 23 vCPU-minutes."]}}